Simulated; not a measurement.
{"formula": "ZnCo2O4", "space_group": "Fd-3m", "property": "relaxed structure and ground state", "method": {"name": "r²SCAN0", "program": "dft", "in_general": "The crystal is relaxed with density functional theory in a plane-wave PAW code, using r²SCAN0, a hybrid of r²SCAN with a quarter of exact exchange, with spin. DFT starts from a learned potential's guess (PET-MAD or PET-OMat) where that lies near the starting structure, and from the starting structure too where the guess goes far. A few collinear magnetic orders are tried wherever a moment survives, and the relaxation keeps the starting symmetry unless such an order lowers it. All this is at 0 K, for perfectly ordered crystals, without zero-point energy, spin–orbit coupling, a Hubbard U or long-range dispersion forces. Here r²SCAN relaxes each crystal first and searches its magnetic orders. r²SCAN0 then relaxes it again on a coarser k-mesh, and its energy is corrected to the usual mesh by the change that r²SCAN shows between the two. In HSE06, where we tested it, that leaves an error of about 2 meV per atom in an insulator, and up to 20 in a metal. Where both functionals give a crystal no moments and a gap of over 0.15 eV, and r²SCAN shows that the coarser mesh displaces its structure, that is corrected in the same way.", "caveats": ["The hcp Co that was compared keeps the crystal's symmetry. In our tests in HSE06, a state of its d orbitals with lower symmetry lay up to 0.11 eV per atom below that, though still above fcc Co.", "If this gap lies between the filled and the empty d levels of Co, a hybrid may overstate it, since in pyrite HSE06 sets such levels over 1 eV farther apart than GW does (Zhang and Jiang, 2021, Front. Chem. 9, 747972)."]}, "notes": ["The hcp Co that was compared keeps the crystal's symmetry. In our tests in HSE06, a state of its d orbitals with lower symmetry lay up to 0.11 eV per atom below that, though still above fcc Co."], "structure": {"origin_choice": 2, "cell": {"a": 8.009}, "sites": [["Zn", "8a", 0.125, 0.125, 0.125], ["Co", "16d", 0.5, 0.5, 0.5], ["O", "32e", 0.2643, 0.2643, 0.2643]], "relaxed_in": "r²SCAN0", "starting_structure": "a calculated one from the Materials Project", "before_relaxation": {"space_group": "Fd-3m", "origin_choice": 2, "cell": {"a": 8.067}, "sites": [["Zn", "8a", 0.125, 0.125, 0.125], ["Co", "16d", 0.5, 0.5, 0.5], ["O", "32e", 0.2641, 0.2641, 0.2641]]}}, "values": {"volume_Å3_per_atom": 9.17, "density_g_per_cm3": 6.39, "formation_energy_eV_per_atom": -1.662, "band_gap_eV": 5.42, "least_direct_gap_eV": 5.53, "magnetic_order": "none"}, "notes_on_the_results": {"notes": ["Relaxed ZnCo₂O₄: space group Fd-3m, 14 atoms in the primitive cell, 9.17 Å³ per atom, 6.39 g/cm³", "Neighbours: Zn has 4 O at 1.93 Å [ZnO₄ tetrahedron]. Co has 6 O at 1.89 Å [CoO₆ octahedron, angles 83 to 97°]. O has 3 Co at 1.89 Å and 1 Zn at 1.93 Å. The shortest Co–Co distance is 2.83 Å, Zn–Co 3.32 Å and Zn–Zn 3.47 Å.", "Formation energy: −1.662 eV per atom, from hcp Zn (space group P6_3/mmc), hcp Co (space group P6_3/mmc, antiferromagnetic in the lowest state that our search found in r²SCAN0, unlike the real metal) and O₂ molecules.", "Magnetism: no moments. No lower state with moments came from a search in r²SCAN, or from a start with high spins in r²SCAN0.", "r²SCAN had relaxed the crystal to 9.35 Å³ per atom.", "Band gap (r²SCAN0): 5.42 eV, indirect, from a point near k = (0.5, 0.5, 0) to a point near k = (0.97, 0, 0). The least direct gap is 5.53 eV, at a point near k = (0.89, 0, 0). If this gap lies between the filled and the empty d levels of Co, a hybrid may overstate it, since in pyrite HSE06 sets such levels over 1 eV farther apart than GW does (Zhang and Jiang, 2021, Front. Chem. 9, 747972). On this structure r²SCAN's gap is 1.69 eV, and direct. Here k is in the reciprocal axes of the conventional cell."]}, "run_times": {"this_calculation": ["r²SCAN single point, 10 runs: from 3 s (14 atoms, 4×4×4 k-mesh, light settings) to 24 s (28 atoms, 64 k-points, spin-polarised, light settings) on 4 vCPUs (AMD EPYC), summing to 99 s.", "r²SCAN relaxation (14 atoms, 4×4×4 k-mesh, 4 steps): 5 s on 4 vCPUs (AMD EPYC).", "r²SCAN0 single point, 2 runs (14 atoms, 4×4×4 k-mesh): 20 s (spin-polarised) and 29 s on 16 vCPUs.", "PBEsol+U single point (14 atoms, 3×3×3 k-mesh, spin-polarised): 2 s on 4 vCPUs (AMD EPYC).", "PBEsol+U search for the lowest filling of the orbitals (14 atoms, 3×3×3 k-mesh, spin-polarised, light settings): 72 s on 4 vCPUs (Intel Xeon).", "PBEsol+U single point, 3 runs (14 atoms, 3×3×3 k-mesh, spin-polarised): 3 to 7 s each on 4 vCPUs, summing to 14 s.", "r²SCAN0 single point (14 atoms, 4×4×4 k-mesh, spin-polarised): 40 s on 16 vCPUs (AMD EPYC).", "r²SCAN0 relaxation (14 atoms, 4×4×4 k-mesh, 5 steps): 30 s on 16 vCPUs (AMD EPYC).", "r²SCAN single point with band energies, 3 runs (14 atoms, 4×4×4 k-mesh): from 4 s (bands at 19 k-points) to 5 s (bands at 34 k-points) on 4 vCPUs (AMD EPYC), summing to 13 s.", "r²SCAN0 single point with band energies, 2 runs (14 atoms, 4×4×4 k-mesh): 11 s (bands at 2 k-points) and 14 s (bands at 1 k-point) on 16 vCPUs (AMD EPYC).", "Together these used 52 vCPU-minutes."]}}